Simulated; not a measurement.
{"formula": "NH4(HF)3F", "space_group": "R3c", "property": "relaxed structure and formation energy", "method": {"name": "r²SCAN+rVV10", "program": "dft", "known_error": "On molecular and organic crystals with hydrogen in our tests, none with a Hubbard U, it put 14 formation energies 0.1 eV per atom below their measured enthalpies, and made volumes 5% too small, on average. Its competing phases and elements may have used any of our builds. Put on one zero, their energies agreed within 0.13 meV per atom in nine of ten, but about one magnetic run in fifty ended in another state."}, "notes": ["The hull is built from a list of measured and predicted phases of these elements, in the same method. Most of those were relaxed by a learned potential and then loosely by DFT, which in a few left the potential's cell as it was.", "The formation energy leaves out zero-point energy, which matters with so much hydrogen, and in our tests those of compounds rich in N–H bonds lay 0.06 to 0.19 eV per atom below their measured enthalpies.", "The cohesive energy is relative to free atoms, and not to free molecules.", "A label such as H1 counts that element's sites, in the structure's order.", "The formation energy is relative to N₂ molecules, H₂ molecules and F₂ molecules.", "Our list of phases has no other structure of this formula, so none was compared.", "In a crystal of molecules, the gap in r²SCAN+rVV10 was typically 35 to 45% narrower than by G₀W₀ in our tests."], "values": {"formation_energy_eV_per_atom": -1.365, "energy_above_hull_meV_per_atom": 0, "cohesive_energy_eV_per_atom": 3.42, "band_gap_eV": 8.23, "gap_is_direct": true, "least_direct_gap_eV": 8.23, "density_g_per_cm3": 1.66, "volume_Å3_per_atom": 8.09, "magnetic_order": "none", "dimensions_of_bonding": 0, "is_polar": true, "nearest_neighbours_Å": {"H–F": 0.98, "N–H": 1.02}, "neighbours": {"N": "4 H (1 at 1.02 and 3 at 1.03 Å)", "H1": "1 N at 1.02 Å, facing 1 F at 1.84 Å (N–H···F 180°)", "H2": "1 F at 0.98 Å, facing 1 F at 1.42 Å (F–H···F 179°)", "H3": "1 N at 1.03 Å, facing 1 F at 1.79 Å (N–H···F 174°)", "F1": "3 H at 1.42 Å", "F2": "1 H at 0.98 Å"}, "lowest_mixture_of_other_formulas": [{"formula": "NH4(HF)4F", "space_group": "I4_1/a", "share_of_atoms": 0.778, "formation_energy_eV_per_atom": -1.407, "structure_is_from": "the Materials Project"}, {"formula": "NH4HF2", "space_group": "Pmna", "share_of_atoms": 0.222, "formation_energy_eV_per_atom": -1.183, "structure_is_from": "the Materials Project"}], "energy_above_that_mixture_meV_per_atom": -8}, "measured": ["Measured at an unlisted temperature: a = 7.721 Å and c = 12.212 Å (Zeitschrift für Naturforschung B 39, 290, 1984; COD 7222626). The relaxed volume is 7.6% smaller. In the measured cell, the relaxed fractional coordinates put every atom but H within 0.08 Å of its measured place, and every H within 0.24 Å. A measured place of H is often rough, above all where it was found with X-rays, which hardly see H and put it too near the atom that it is bonded to.", "Measured: volume 8.76 Å³/atom (diffraction)."], "structure": {"cell": {"a": 7.616, "c": 11.594}, "sites": [["N", "6a", 0, 0, 0], ["H", "6a", 0, 0, 0.0883], ["H", "18b", 0.0077, 0.1899, 0.2574], ["H", "18b", 0.0119, 0.1332, 0.9718], ["F", "6a", 0, 0, 0.2472], ["F", "18b", 0.0151, 0.3214, 0.266]], "relaxed_in": "r²SCAN+rVV10", "before_relaxation": {"source": "a measured one from the Crystallography Open Database", "space_group": "R3c", "cell": {"a": 7.721, "c": 12.212}, "sites": [["N", "6a", 0, 0, 0], ["H", "6a", 0, 0, 0.07], ["H", "18b", 0.002, 0.211, 0.251], ["H", "18b", 0.011, 0.107, 0.977], ["F", "6a", 0, 0, 0.2392], ["F", "18b", 0.0052, 0.3127, 0.2591]]}}, "notes_on_the_results": {"notes": ["DFT reaches this structure both by itself and after a learned potential has taken the relaxation's first steps. No distortion of lower symmetry was looked for, except any that an order of spins or orbitals brings, so the crystal may be unstable against one.", "Its volume ends 8% smaller than in the measured structure from which it began. The calculation leaves out thermal and zero-point expansion.", "The strongest bonds, judged by their lengths, form separate NH₄ and HF groups and single F atoms, and the shortest contact between those is H–F at 1.42 Å. Between atoms other than H it is F–F at 2.40 Å.", "The relaxed crystal is itself among the listed phases, one from the Materials Project, and the Materials Project or the COD lists a sample in its space group.", "No moments survive from a start with parallel spins.", "The band gap is direct, at Γ."]}, "run_times": {"relaxation_and_ground_state": ["r²SCAN+rVV10 single point, 2 runs (24 atoms, 50 k-points, spin-polarised): 11 to 12 s each on 4 vCPUs (AMD EPYC).", "r²SCAN+rVV10 relaxation, 2 runs (24 atoms): 6 s (200 k-points, 2 steps) and 12 s (50 k-points, 11 steps) on 16 vCPUs (AMD EPYC).", "r²SCAN+rVV10 relaxation, 2 runs (24 atoms, 32 k-points): 10 s (5 steps) and 17 s (9 steps) on 4 vCPUs (AMD EPYC).", "r²SCAN+rVV10 single point with band energies, 2 runs (24 atoms, 50 k-points): 6 s (bands at 60 k-points) and 6 s (bands at 28 k-points) on 16 vCPUs (AMD EPYC).", "Together these used 11 vCPU-minutes."]}}